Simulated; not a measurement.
{"formula": "Ca2ZnSi2O7", "space_group": "P-42_1m", "property": "the electronic and static permittivities, Born charges and optical vibrations at Γ", "method": {"name": "the dielectric response, starting from the crystal as relaxed in HSEsol", "program": "our DFT code", "run_in": "HSEsol", "as_run": ["Our DFT code calculated the response to a field and the vibrations at Γ by perturbation theory in HSEsol, for the relaxed crystal. The force constants come from a coarser k-mesh than usual, and are corrected by the change that r²SCAN shows between the two."], "by_quantity": ["birefringence: HSEsol, of the electrons alone, at long wavelengths; in size", "refractive index: HSEsol, of the electrons alone, at long wavelengths"], "in_general": "Perturbation theory gives the electronic permittivity and, except in most magnets, the Born charges. Where it can't take the ground state's functional, another stands in. Harmonic vibrations give the ions' part. Against measurements, r²SCAN's electronic permittivity was typically 5% off (HSE06's 2%), at worst 31% high or 66% low, and the top frequency 3%. Across 120 crystals, r²SCAN's static permittivity was typically 4% off below 20, and 21% above. Our DFT code gives the electrons' response and force constants. A repeat uses VASP. Our own scripts take slopes where runs give only forces or Berry phases, impose symmetry and sum rules, find the modes, and apply Gonze and Lee's formulas."}, "notes": ["Our DFT code calculated the response to a field and the vibrations at Γ by perturbation theory in HSEsol, for the relaxed crystal. The force constants come from a coarser k-mesh than usual, and are corrected by the change that r²SCAN shows between the two."], "values": {"electronic_permittivity": 2.8, "static_permittivity": 11.0, "refractive_index": 1.672, "birefringence": 0.008, "lowest_optical_vibration_at_Γ_in_cm⁻¹": 31, "highest_vibration_at_Γ_without_the_longitudinal_shift_in_cm⁻¹": 1046, "highest_vibration_at_Γ_with_the_longitudinal_shift_in_cm⁻¹": 1113}, "structure": {"cell": {"a": 7.763, "c": 4.958}, "sites": [["Ca", "4e", 0.1682, 0.6682, 0.4966], ["Zn", "2a", 0, 0, 0], ["Si", "4e", 0.359, 0.859, 0.0659], ["O", "2c", 0, 0.5, 0.8158], ["O", "4e", 0.3584, 0.8584, 0.7451], ["O", "8f", 0.0826, 0.1849, 0.7796]], "relaxed_in": "HSEsol", "starting_structure": "a measured one from the Crystallography Open Database"}, "notes_on_the_results": {"notes": ["Electronic permittivity ε∞, with the ions held: 2.80 in the plane of a and b and 2.78 along c, with a mean of 2.80. Well below the gap and above the vibrations, the mean gives a refractive index of 1.672, and the birefringence is 0.008, with the lower index for a field along c.", "Born charges in e, as means over directions: Ca +2.42 (principal values +2.18, +2.38 and +2.70), Zn +2.00 (principal values +1.65, +2.18 and +2.18), Si +2.89, O1 −1.92 (principal values −2.84, −1.54 and −1.37), O2 −1.76 (principal values −2.20, −1.62 and −1.46), O3 −1.80 (principal values −2.20, −1.69 and −1.51).", "Static permittivity, with the ions free and the cell held: 12.9 in the plane of a and b and 7.22 along c, with a mean of 11.0. Of the 8.23 that the ions add to the mean, 4.24 comes from the vibration at 122 cm⁻¹ (kinetic energy 45% Ca, 34% O and 14% Zn). The lowest vibration that adds 0.1 or more is at 65 cm⁻¹ (52% O, 25% Ca and 16% Zn), and adds 0.22. The polar vibrations' mean frequency, weighted by what each adds and taken over inverse squares, is 144 cm⁻¹.", "Optical vibrations at Γ, without the longitudinal shift, run from 31 to 1046 cm⁻¹, and number 69. The lowest one's kinetic energy is 48% Ca and 48% O, and the highest one's 72% O and 28% Si. With the field that a long polar wave brings, the highest frequency in any direction is 1113 cm⁻¹, and that vibration's kinetic energy is 52% O and 48% Si."]}, "run_times": {"this_calculation": ["Our DFT code, HSEsol DFPT Γ-point phonons with their ground state (24 atoms, 16 k-points): 18 min on 16 vCPUs (Intel Xeon).", "Our DFT code, r²SCAN DFPT Γ-point phonons with their ground state, 2 runs (24 atoms): 28 s (16 k-points) and 68 s (45 k-points) on 16 vCPUs (Intel Xeon).", "Our DFT code, HSEsol single point (24 atoms, 8 k-points): 27 s on 16 vCPUs (AMD EPYC).", "Our DFT code, HSEsol DFPT permittivity and Born charges with their ground state (24 atoms, 8 k-points): 97 s on 16 vCPUs (AMD EPYC).", "Together these used 5.8 vCPU-hours."]}}